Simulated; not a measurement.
{"series": "Dopants on 1% of the Te sites of 2H-MoTe₂ (2.6×10²⁰ cm⁻³)", "what_changes": "the dopant", "about": "These values are gathered from the members' own records, and the series may have further members that aren't given here. A pair of members is compared in the methods that have both. The methods disagree on it if two put it in opposite orders, each by more than any stated margin, and it's otherwise too close to tell if one is within that margin. Signs are counted likewise. A percentage is null where the mean size is within the margin. Agreement between methods doesn't show that they're right.", "quantities": [{"quantity": "free electrons for each dopant, with holes negative", "methods_and_checks": ["Plane-wave PAW calculations in VASP 6.6.1 (our patched build) of ordered supercells with the undoped lattice, on r²SCAN's structures (with rVV10 in a layered host), with no spin–orbit coupling. Our own script unfolds their bands onto the host's."], "members": [{"member": "N", "note": "In r²SCAN, TASK and LAK it has a moment. In r²SCAN and TASK its carriers are neither clearly free nor clearly bound. In r²SCAN, TASK and LAK a band edge isn't well defined.", "LAK": 0.0}, {"member": "O", "note": "In TASK other states lie between the host's edges, so the cell's own gap is narrower.", "r²SCAN": 0.0, "TASK": 0.0, "LAK": 0.0}, {"member": "F", "note": "It lowers its site's symmetry to the point group m. Another site or form lies close, and the other methods might prefer it. In r²SCAN, TASK and LAK it has a moment. In r²SCAN, TASK and LAK other states lie between the host's edges, so the cell's own gap is narrower.", "r²SCAN": 0.0, "TASK": 0.0, "LAK": 0.0}, {"member": "P", "note": "In r²SCAN, TASK and LAK it has a moment. In r²SCAN, TASK and LAK a band edge isn't well defined.", "r²SCAN": 0.0, "TASK": 0.0, "LAK": 0.0}, {"member": "S", "r²SCAN": 0.0, "TASK": 0.0, "LAK": 0.0}, {"member": "As", "note": "In LAK it has a moment. ", "r²SCAN": -1.0, "TASK": -1.0, "LAK": -1.0}, {"member": "Se", "r²SCAN": 0.0, "TASK": 0.0, "LAK": 0.0}, {"member": "Br", "note": "It lowers its site's symmetry to the point group m. Another site or form lies close, and the other methods might prefer it. In r²SCAN, TASK and LAK it has a moment. In r²SCAN, TASK and LAK other states lie between the host's edges, so the cell's own gap is narrower.", "r²SCAN": 0.0, "TASK": 0.0, "LAK": 0.0}, {"member": "Sb", "note": "In r²SCAN and TASK it mixes so much with the band that its mass is rough.", "r²SCAN": -1.0, "TASK": -1.0, "LAK": -1.0}, {"member": "I", "r²SCAN": 1.0, "TASK": 1.0, "LAK": 1.0}], "agreement": {"margin": 0.15, "all methods": {"on_each_member's_sign": {"agree": 3, "disagree": 0, "too_close_to_tell": 6}, "on_each_pair's_order": {"agree": 20, "disagree": 0, "too_close_to_tell": 16}}, "r²SCAN against LAK": {"on_each_member's_sign": {"agree": 3, "disagree": 0, "too_close_to_tell": 6}, "on_each_pair's_order": {"agree": 20, "disagree": 0, "too_close_to_tell": 16}, "mean_difference": 0.0, "mean_absolute_difference_as_percent_of_the_mean_size": 0.0, "mean_absolute_difference_in_changes_between_members_as_percent_of_their_mean_size": 0.0}, "TASK against LAK": {"on_each_member's_sign": {"agree": 3, "disagree": 0, "too_close_to_tell": 6}, "on_each_pair's_order": {"agree": 20, "disagree": 0, "too_close_to_tell": 16}, "mean_difference": 0.0, "mean_absolute_difference_as_percent_of_the_mean_size": 0.0, "mean_absolute_difference_in_changes_between_members_as_percent_of_their_mean_size": 0.0}}}, {"quantity": "the gap between the cell's own filled and empty bands, at the undoped lattice, in eV", "methods_and_checks": ["Plane-wave PAW calculations in VASP 6.6.1 (our patched build) of ordered supercells with the undoped lattice, on r²SCAN's structures (with rVV10 in a layered host), with no spin–orbit coupling. Our own script unfolds their bands onto the host's. It's over the k-points that were run, and counts the dopant's own bands. It's negative where they overlap, and isn't given where the carriers are clearly free or a band is partly filled."], "members": [{"member": "N", "note": "In r²SCAN, TASK and LAK it has a moment. In r²SCAN and TASK its carriers are neither clearly free nor clearly bound. In r²SCAN, TASK and LAK a band edge isn't well defined.", "r²SCAN": 0.153, "TASK": 0.184, "LAK": 0.238}, {"member": "O", "note": "In TASK other states lie between the host's edges, so the cell's own gap is narrower.", "r²SCAN": 0.839, "TASK": 1.014, "LAK": 0.901}, {"member": "F", "note": "It lowers its site's symmetry to the point group m. Another site or form lies close, and the other methods might prefer it. In r²SCAN, TASK and LAK it has a moment. In r²SCAN, TASK and LAK other states lie between the host's edges, so the cell's own gap is narrower.", "r²SCAN": 0.62, "TASK": 0.752, "LAK": 0.723}, {"member": "P", "note": "In r²SCAN, TASK and LAK it has a moment. In r²SCAN, TASK and LAK a band edge isn't well defined.", "r²SCAN": 0.209, "TASK": 0.217, "LAK": 0.233}, {"member": "S", "r²SCAN": 0.866, "TASK": 1.072, "LAK": 0.927}, {"member": "As", "note": "In LAK it has a moment. "}, {"member": "Se", "r²SCAN": 0.869, "TASK": 1.079, "LAK": 0.93}, {"member": "Br", "note": "It lowers its site's symmetry to the point group m. Another site or form lies close, and the other methods might prefer it. In r²SCAN, TASK and LAK it has a moment. In r²SCAN, TASK and LAK other states lie between the host's edges, so the cell's own gap is narrower.", "r²SCAN": 0.21, "TASK": 0.342, "LAK": 0.371}, {"member": "Sb", "note": "In r²SCAN and TASK it mixes so much with the band that its mass is rough."}, {"member": "I"}], "agreement": {"margin": 0.01, "all methods": {"on_each_member's_sign": {"agree": 7, "disagree": 0}, "on_each_pair's_order": {"agree": 18, "disagree": 0, "too_close_to_tell": 3}}, "TASK against r²SCAN": {"on_each_member's_sign": {"agree": 7, "disagree": 0}, "on_each_pair's_order": {"agree": 19, "disagree": 0, "too_close_to_tell": 2}, "mean_difference": 0.128, "mean_absolute_difference_as_percent_of_the_mean_size": 23.7, "mean_absolute_difference_in_changes_between_members_as_percent_of_their_mean_size": 24.4}, "LAK against r²SCAN": {"on_each_member's_sign": {"agree": 7, "disagree": 0}, "on_each_pair's_order": {"agree": 18, "disagree": 0, "too_close_to_tell": 3}, "mean_difference": 0.0796, "mean_absolute_difference_as_percent_of_the_mean_size": 14.8, "mean_absolute_difference_in_changes_between_members_as_percent_of_their_mean_size": 12.7}}}, {"quantity": "the change in the gap between the host's band edges, at the undoped lattice, in eV", "methods_and_checks": ["Plane-wave PAW calculations in VASP 6.6.1 (our patched build) of ordered supercells with the undoped lattice, on r²SCAN's structures (with rVV10 in a layered host), with no spin–orbit coupling. Our own script unfolds their bands onto the host's. None of these functionals has the carriers' dynamical screening, which narrows a real doped crystal's gap, and only the hybrid has part of their exchange. The gap's narrowing by carriers missed our check: for Si in β-Ga₂O₃ and Zn in GaAs, HSE06 gave only about 12% of that inferred from measurements, and the meta-GGAs about 5%. For 11 isovalent dopants in tetrahedral hosts and In₂O₃, HSE06's change of gap, with the lattice free, always had the measured sign, and a median error of 0.02 eV, or 18% (15 to 34% in the meta-GGAs). It missed our check on the differences between one host's dopants. The array's shape matters. For 147 dopants in two shapes of cell, scaled to one concentration, r²SCAN's change of gap differed by a median of 0.012 eV (28% of it), and for one in ten by over 0.04 eV, or more than its own size. The edges are the host's own, at Γ and at 0.58 of the way from Γ to K, and each is the mean of any states that the dopant splits, at one k-point of the cell. Its own states, a split-off one or another valley may lie further into the gap."], "members": [{"member": "N", "note": "In r²SCAN, TASK and LAK it has a moment. In r²SCAN and TASK its carriers are neither clearly free nor clearly bound. In r²SCAN, TASK and LAK a band edge isn't well defined."}, {"member": "O", "note": "In TASK other states lie between the host's edges, so the cell's own gap is narrower.", "r²SCAN": -0.013, "TASK": -0.018, "LAK": -0.015}, {"member": "F", "note": "It lowers its site's symmetry to the point group m. Another site or form lies close, and the other methods might prefer it. In r²SCAN, TASK and LAK it has a moment. In r²SCAN, TASK and LAK other states lie between the host's edges, so the cell's own gap is narrower.", "r²SCAN": 0.004, "TASK": 0.002, "LAK": 0.005}, {"member": "P", "note": "In r²SCAN, TASK and LAK it has a moment. In r²SCAN, TASK and LAK a band edge isn't well defined."}, {"member": "S", "r²SCAN": -0.002, "TASK": -0.003, "LAK": -0.003}, {"member": "As", "note": "In LAK it has a moment. ", "r²SCAN": -0.046, "TASK": -0.052, "LAK": -0.051}, {"member": "Se", "r²SCAN": 0.001, "TASK": 0.002, "LAK": 0.001}, {"member": "Br", "note": "It lowers its site's symmetry to the point group m. Another site or form lies close, and the other methods might prefer it. In r²SCAN, TASK and LAK it has a moment. In r²SCAN, TASK and LAK other states lie between the host's edges, so the cell's own gap is narrower.", "r²SCAN": 0.006, "TASK": 0.002, "LAK": 0.009}, {"member": "Sb", "note": "In r²SCAN and TASK it mixes so much with the band that its mass is rough.", "r²SCAN": -0.024, "TASK": -0.027, "LAK": -0.029}, {"member": "I", "r²SCAN": -0.014, "TASK": -0.017, "LAK": -0.014}], "agreement": {"margin": 0.01, "all methods": {"on_each_member's_sign": {"agree": 4, "disagree": 0, "too_close_to_tell": 4}, "on_each_pair's_order": {"agree": 19, "disagree": 0, "too_close_to_tell": 9}}, "TASK against r²SCAN": {"on_each_member's_sign": {"agree": 4, "disagree": 0, "too_close_to_tell": 4}, "on_each_pair's_order": {"agree": 19, "disagree": 0, "too_close_to_tell": 9}, "mean_difference": -0.00287, "mean_absolute_difference_as_percent_of_the_mean_size": 22.7, "mean_absolute_difference_in_changes_between_members_as_percent_of_their_mean_size": 13.4}, "LAK against r²SCAN": {"on_each_member's_sign": {"agree": 4, "disagree": 0, "too_close_to_tell": 4}, "on_each_pair's_order": {"agree": 20, "disagree": 0, "too_close_to_tell": 8}, "mean_difference": -0.00112, "mean_absolute_difference_as_percent_of_the_mean_size": 15.5, "mean_absolute_difference_in_changes_between_members_as_percent_of_their_mean_size": 16.6}}}, {"quantity": "the change in the gap once the lattice is free, in eV", "methods_and_checks": ["Plane-wave PAW calculations in VASP 6.6.1 (our patched build) of ordered supercells with the undoped lattice, on r²SCAN's structures (with rVV10 in a layered host), with no spin–orbit coupling. Our own script unfolds their bands onto the host's. None of these functionals has the carriers' dynamical screening, which narrows a real doped crystal's gap, and only the hybrid has part of their exchange. The gap's narrowing by carriers missed our check: for Si in β-Ga₂O₃ and Zn in GaAs, HSE06 gave only about 12% of that inferred from measurements, and the meta-GGAs about 5%. For 11 isovalent dopants in tetrahedral hosts and In₂O₃, HSE06's change of gap, with the lattice free, always had the measured sign, and a median error of 0.02 eV, or 18% (15 to 34% in the meta-GGAs). It missed our check on the differences between one host's dopants. The array's shape matters. For 147 dopants in two shapes of cell, scaled to one concentration, r²SCAN's change of gap differed by a median of 0.012 eV (28% of it), and for one in ten by over 0.04 eV, or more than its own size. The edges are the host's own, at Γ and at 0.58 of the way from Γ to K, and each is the mean of any states that the dopant splits, at one k-point of the cell. Its own states, a split-off one or another valley may lie further into the gap. To that is added the undoped host's change of gap, in r²SCAN+rVV10, under the strain that would free the doped cell."], "members": [{"member": "N", "note": "In r²SCAN, TASK and LAK it has a moment. In r²SCAN and TASK its carriers are neither clearly free nor clearly bound. In r²SCAN, TASK and LAK a band edge isn't well defined."}, {"member": "O", "note": "In TASK other states lie between the host's edges, so the cell's own gap is narrower.", "r²SCAN": 0.003, "TASK": -0.002, "LAK": 0.001}, {"member": "F", "note": "It lowers its site's symmetry to the point group m. Another site or form lies close, and the other methods might prefer it. In r²SCAN, TASK and LAK it has a moment. In r²SCAN, TASK and LAK other states lie between the host's edges, so the cell's own gap is narrower.", "r²SCAN": 0.011, "TASK": 0.008, "LAK": 0.011}, {"member": "P", "note": "In r²SCAN, TASK and LAK it has a moment. In r²SCAN, TASK and LAK a band edge isn't well defined."}, {"member": "S", "r²SCAN": 0.001, "TASK": 0.001, "LAK": 0.0}, {"member": "Se", "r²SCAN": 0.002, "TASK": 0.002, "LAK": 0.001}, {"member": "Br", "note": "It lowers its site's symmetry to the point group m. Another site or form lies close, and the other methods might prefer it. In r²SCAN, TASK and LAK it has a moment. In r²SCAN, TASK and LAK other states lie between the host's edges, so the cell's own gap is narrower.", "r²SCAN": 0.004, "TASK": 0.0, "LAK": 0.007}], "agreement": {"margin": 0.01, "all methods": {"on_each_member's_sign": {"agree": 0, "disagree": 0, "too_close_to_tell": 5}, "on_each_pair's_order": {"agree": 0, "disagree": 0, "too_close_to_tell": 10}}, "TASK against r²SCAN": {"on_each_member's_sign": {"agree": 0, "disagree": 0, "too_close_to_tell": 5}, "on_each_pair's_order": {"agree": 0, "disagree": 0, "too_close_to_tell": 10}, "mean_difference": -0.0024, "mean_absolute_difference_as_percent_of_the_mean_size": null, "mean_absolute_difference_in_changes_between_members_as_percent_of_their_mean_size": null}, "LAK against r²SCAN": {"on_each_member's_sign": {"agree": 1, "disagree": 0, "too_close_to_tell": 4}, "on_each_pair's_order": {"agree": 0, "disagree": 0, "too_close_to_tell": 10}, "mean_difference": -0.0002, "mean_absolute_difference_as_percent_of_the_mean_size": null, "mean_absolute_difference_in_changes_between_members_as_percent_of_their_mean_size": null}}}, {"quantity": "the lattice's mean linear strain over the dopants' density, in Å³", "methods_and_checks": ["r²SCAN+rVV10 in VASP 6.6.1 (our patched build): the stress of an ordered supercell, relaxed at the undoped lattice, over the host's stiffness. Against measured lattices, for 17 dopants in Si, Ge, diamond, GaAs, GaSb and two oxides, the median error in the strain over the dopants' density was 0.25 Å³, or 9%, with every sign right, which passed our check. In those oxides, Nb's in SrTiO₃ was 1% too large, and Sn's in In₂O₃ 37% too small. It has no layered host."], "members": [{"member": "N", "note": "In r²SCAN, TASK and LAK it has a moment. In r²SCAN and TASK its carriers are neither clearly free nor clearly bound. In r²SCAN, TASK and LAK a band edge isn't well defined.", "r²SCAN+rVV10": -3.89}, {"member": "O", "note": "In TASK other states lie between the host's edges, so the cell's own gap is narrower.", "r²SCAN+rVV10": -4.2}, {"member": "F", "note": "It lowers its site's symmetry to the point group m. Another site or form lies close, and the other methods might prefer it. In r²SCAN, TASK and LAK it has a moment. In r²SCAN, TASK and LAK other states lie between the host's edges, so the cell's own gap is narrower.", "r²SCAN+rVV10": -2.68}, {"member": "P", "note": "In r²SCAN, TASK and LAK it has a moment. In r²SCAN, TASK and LAK a band edge isn't well defined.", "r²SCAN+rVV10": -3.47}, {"member": "S", "r²SCAN+rVV10": -2.96}, {"member": "Se", "r²SCAN+rVV10": -2.12}, {"member": "Br", "note": "It lowers its site's symmetry to the point group m. Another site or form lies close, and the other methods might prefer it. In r²SCAN, TASK and LAK it has a moment. In r²SCAN, TASK and LAK other states lie between the host's edges, so the cell's own gap is narrower.", "r²SCAN+rVV10": -0.33}]}, {"quantity": "the strain across c over the dopants' density, in Å³", "methods_and_checks": ["r²SCAN+rVV10 in VASP 6.6.1 (our patched build): the stress of an ordered supercell, relaxed at the undoped lattice, over the host's stiffness. Against measured lattices, for 17 dopants in Si, Ge, diamond, GaAs, GaSb and two oxides, the median error in the strain over the dopants' density was 0.25 Å³, or 9%, with every sign right, which passed our check. In those oxides, Nb's in SrTiO₃ was 1% too large, and Sn's in In₂O₃ 37% too small. It has no layered host."], "members": [{"member": "N", "note": "In r²SCAN, TASK and LAK it has a moment. In r²SCAN and TASK its carriers are neither clearly free nor clearly bound. In r²SCAN, TASK and LAK a band edge isn't well defined.", "r²SCAN+rVV10": -6.65}, {"member": "O", "note": "In TASK other states lie between the host's edges, so the cell's own gap is narrower.", "r²SCAN+rVV10": -9.8}, {"member": "F", "note": "It lowers its site's symmetry to the point group m. Another site or form lies close, and the other methods might prefer it. In r²SCAN, TASK and LAK it has a moment. In r²SCAN, TASK and LAK other states lie between the host's edges, so the cell's own gap is narrower.", "r²SCAN+rVV10": -5.06}, {"member": "P", "note": "In r²SCAN, TASK and LAK it has a moment. In r²SCAN, TASK and LAK a band edge isn't well defined.", "r²SCAN+rVV10": -1.51}, {"member": "S", "r²SCAN+rVV10": -4.58}, {"member": "Se", "r²SCAN+rVV10": -2.75}, {"member": "Br", "note": "It lowers its site's symmetry to the point group m. Another site or form lies close, and the other methods might prefer it. In r²SCAN, TASK and LAK it has a moment. In r²SCAN, TASK and LAK other states lie between the host's edges, so the cell's own gap is narrower.", "r²SCAN+rVV10": 0.35}]}, {"quantity": "the strain along c over the dopants' density, in Å³", "methods_and_checks": ["r²SCAN+rVV10 in VASP 6.6.1 (our patched build): the stress of an ordered supercell, relaxed at the undoped lattice, over the host's stiffness. Against measured lattices, for 17 dopants in Si, Ge, diamond, GaAs, GaSb and two oxides, the median error in the strain over the dopants' density was 0.25 Å³, or 9%, with every sign right, which passed our check. In those oxides, Nb's in SrTiO₃ was 1% too large, and Sn's in In₂O₃ 37% too small. It has no layered host."], "members": [{"member": "N", "note": "In r²SCAN, TASK and LAK it has a moment. In r²SCAN and TASK its carriers are neither clearly free nor clearly bound. In r²SCAN, TASK and LAK a band edge isn't well defined.", "r²SCAN+rVV10": 1.62}, {"member": "O", "note": "In TASK other states lie between the host's edges, so the cell's own gap is narrower.", "r²SCAN+rVV10": 6.98}, {"member": "F", "note": "It lowers its site's symmetry to the point group m. Another site or form lies close, and the other methods might prefer it. In r²SCAN, TASK and LAK it has a moment. In r²SCAN, TASK and LAK other states lie between the host's edges, so the cell's own gap is narrower.", "r²SCAN+rVV10": 2.07}, {"member": "P", "note": "In r²SCAN, TASK and LAK it has a moment. In r²SCAN, TASK and LAK a band edge isn't well defined.", "r²SCAN+rVV10": -7.38}, {"member": "S", "r²SCAN+rVV10": 0.29}, {"member": "Se", "r²SCAN+rVV10": -0.85}, {"member": "Br", "note": "It lowers its site's symmetry to the point group m. Another site or form lies close, and the other methods might prefer it. In r²SCAN, TASK and LAK it has a moment. In r²SCAN, TASK and LAK other states lie between the host's edges, so the cell's own gap is narrower.", "r²SCAN+rVV10": -1.69}]}, {"quantity": "the scattering potential for electrons, in eV Å³", "methods_and_checks": ["Plane-wave PAW calculations in VASP 6.6.1 (our patched build) of ordered supercells with the undoped lattice, on r²SCAN's structures (with rVV10 in a layered host), with no spin–orbit coupling. Our own script unfolds their bands onto the host's. The array folds host states near the conduction edge onto each other, and the dopant's self-consistent potential mixes them. The scattering potential is the root-mean-square matrix element between those that first become nearly level, about 0.00 eV from the edge and 0.71 Å⁻¹ apart, times the cell's volume. Where a second band is nearly level at the same wavevector, the mean includes the element with it too, which may be zero by symmetry. In the Born approximation the rate of scattering between them goes as its square. It isn't a mobility, and says nothing of scattering between other states. It's left out where the dopant mixes them strongly with further levels. It hasn't been checked against measurements."], "members": [{"member": "O", "note": "In TASK other states lie between the host's edges, so the cell's own gap is narrower.", "r²SCAN": 38.0, "TASK": 39.0, "LAK": 35.0}, {"member": "F", "note": "It lowers its site's symmetry to the point group m. Another site or form lies close, and the other methods might prefer it. In r²SCAN, TASK and LAK it has a moment. In r²SCAN, TASK and LAK other states lie between the host's edges, so the cell's own gap is narrower.", "r²SCAN": 23.0, "TASK": 34.0, "LAK": 25.0}, {"member": "S", "r²SCAN": 18.0, "TASK": 18.0, "LAK": 18.0}, {"member": "Se", "r²SCAN": 13.0, "TASK": 12.0, "LAK": 14.0}, {"member": "I", "r²SCAN": 27.0, "TASK": 36.0, "LAK": 28.0}], "agreement": {"margin": 10.0, "all methods": {"on_each_member's_sign": {"agree": 5, "disagree": 0}, "on_each_pair's_order": {"agree": 3, "disagree": 0, "too_close_to_tell": 7}}, "TASK against r²SCAN": {"on_each_member's_sign": {"agree": 5, "disagree": 0}, "on_each_pair's_order": {"agree": 3, "disagree": 0, "too_close_to_tell": 7}, "mean_difference": 4.0, "mean_absolute_difference_as_percent_of_the_mean_size": 18.5, "mean_absolute_difference_in_changes_between_members_as_percent_of_their_mean_size": 55.9}, "LAK against r²SCAN": {"on_each_member's_sign": {"agree": 5, "disagree": 0}, "on_each_pair's_order": {"agree": 3, "disagree": 0, "too_close_to_tell": 7}, "mean_difference": 0.2, "mean_absolute_difference_as_percent_of_the_mean_size": 5.9, "mean_absolute_difference_in_changes_between_members_as_percent_of_their_mean_size": 18.6}}}]}